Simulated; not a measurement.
{"formula": "Sc2RhCuAl4", "space_group": "Amm2", "property": "Bader charges", "method": {"name": "r²SCAN, with Bader's analysis of the density", "program": "our DFT code", "known_error": "In our tests on over 100 crystals, our DFT code's and VASP's mean charges of an element differed by 0.01 e in the median, and by about 0.3 e at most, in perchlorates, where our DFT code's match a calculation with all the electrons."}, "notes": ["Sites are numbered by element in the order of the structure's list, and are given only where an element's atoms differ by 0.05 e or more.", "A Bader charge is not an oxidation state: in a salt it's usually smaller, and in an alloy it also counts how the atoms share the space.", "Our own script averages the atoms' charges, and gives any maximum of the density on a bond between two like atoms of a non-metal or metalloid to those atoms.", "Electrons between the atoms, as in an electride, count as an atom's unless the density has a maximum there."], "values": {"mean_charges_e": {"Sc": 1.54, "Rh": -3.86, "Cu": -2.7, "Al": 0.87}, "charges_of_unlike_sites_e": {"Sc1": 1.57, "Sc2": 1.51, "Al1": 0.97, "Al2": 0.77}, "mean_basin_volumes_Å3": {"Sc": 11.7, "Rh": 32.9, "Cu": 25.5, "Al": 12.8}}, "structure": {"cell": {"a": 6.745, "b": 4.085, "c": 9.656}, "sites": [["Sc", "2a", 0, 0, 0], ["Sc", "2b", 0.5, 0, 0.1412], ["Rh", "2a", 0, 0, 0.279], ["Cu", "2b", 0.5, 0, 0.8602], ["Al", "4c", 0.2005, 0, 0.7124], ["Al", "4c", 0.3038, 0, 0.4283]], "relaxed_in": "r²SCAN", "starting_structure": "a calculated one from the Open Quantum Materials Database"}, "ground_state": {"method": "r²SCAN", "program": "our DFT code", "energy_above_hull_meV_per_atom": 13, "magnetic_order": "none"}, "run_times": {"this_property": ["Our DFT code, r²SCAN single point with Bader charges (8 atoms, 750 k-points): 48 s on 4 vCPUs (AMD EPYC)."]}}